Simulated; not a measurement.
{"formula": "La8Sn5Bi", "space_group": "I-4", "property": "Bader charges", "method": {"name": "r²SCAN, with Bader's analysis of the density", "program": "our DFT code", "known_error": "In our tests on over 100 crystals, our DFT code's and VASP's mean charges of an element differed by 0.01 e in the median, and by about 0.3 e at most, in perchlorates, where our DFT code's match a calculation with all the electrons."}, "notes": ["A Bader charge is not an oxidation state: in a salt it's usually smaller, and in an alloy it also counts how the atoms share the space.", "Our own script averages the atoms' charges, and gives any maximum of the density on a bond between two like atoms of a non-metal or metalloid to those atoms.", "Electrons between the atoms, as in an electride, count as an atom's unless the density has a maximum there.", "The values leave out spin–orbit coupling."], "structure": {"cell": {"a": 9.852, "c": 9.848}, "sites": [["La", "8g", 0.07, 0.3179, 0.9412], ["La", "8g", 0.0711, 0.1769, 0.3059], ["Sn", "2a", 0, 0, 0], ["Sn", "8g", 0.1259, 0.2496, 0.6237], ["Bi", "2c", 0, 0.5, 0.25]], "relaxed_in": "r²SCAN", "starting_structure": "a calculated one from the Alexandria database"}, "values": {"mean_charges_e": {"La": 1.36, "Sn": -1.85, "Bi": -1.64}, "mean_basin_volumes_Å3": {"La": 26.5, "Sn": 44.1, "Bi": 45.2}}, "ground_state": {"method": "r²SCAN", "program": "our DFT code", "energy_above_hull_meV_per_atom": 2, "magnetic_order": "none"}, "run_times": {"this_property": ["Our DFT code, r²SCAN single point with Bader charges (14 atoms, 192 k-points): 27 s on 16 vCPUs (AMD EPYC)."]}}